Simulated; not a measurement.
{"formula": "Ti2PdAu6", "space_group": "C2/m", "property": "altermagnetism and spin splitting", "method": {"name": "r²SCAN", "program": "dft", "known_error": "Its classing of a given order agreed with a second analysis for all 137 antiferromagnets in our tests, so it is as sure as the calculated order and structure."}, "notes": ["The values leave out spin–orbit coupling.", "The remaining notes are on the crystal's structure and ground state.", "r²SCAN can give a metal moments that are too large, or that the real one lacks, and can choose the wrong order."], "values": {"is_altermagnet": false, "largest_spin_moment_within_a_sphere_μB": 0.68}, "structure": {"cell": {"a": 12.5, "b": 3.993, "c": 6.423, "beta": 109.75}, "sites": [["Ti", "4i", 0.4432, 0, 0.6679], ["Pd", "2a", 0, 0, 0], ["Au", "4i", 0.1051, 0, 0.6644], ["Au", "4i", 0.2187, 0, 0.3346], ["Au", "4i", 0.3418, 0, 0.0036]], "relaxed_in": "r²SCAN", "starting_structure": "a calculated one from the Alexandria database"}, "ground_state": {"method": "r²SCAN", "program": "dft", "energy_above_hull_meV_per_atom": 52, "magnetic_order": "antiferromagnetic"}, "notes_on_the_results": {"notes": ["In the calculated order, spins are parallel out to 4.97 Å, and opposed in all of the Ti–Ti pairs at 4.99 Å and in none at 5.66 Å. The real crystal's pattern can be another.", "It isn't an altermagnet, since a translation takes one spin's atoms to the other's, which makes the two spins' bands the same at every k-point. None of the orders that were searched is one."]}}